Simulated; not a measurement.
{"formula": "Ba4InIrO8", "space_group": "Cmmm", "property": "orbital make-up of the electronic states", "method": {"name": "r²SCAN, with Löwdin's projections of the states", "program": "our DFT code", "known_error": "In our tests on 61 crystals, our DFT code and VASP agreed within 0.05 eV on a centre and 1 point on a share nine times in ten, but another choice of orbitals often changes a share by 10 to 60% of itself, and typically moves a centre by 0.1 eV, or by 0.3 for an early metal's d and 0.7 for a metal's p."}, "notes": ["Our DFT code projects the states on free atoms' orbitals, made orthogonal by Löwdin's method, and our own script averages over energy, so counts and shares are approximate.", "A shell's centre is the mean energy of the middle 80% of its filled states, over all its element's atoms, and its marks are the means around their 10% and 90% points. Its count includes its share of the bonds, so a formally empty shell has one too.", "What a shell has below the lowest energy that is counted, as in the 2s bands of N, O and F, is left out, so its count can be short.", "Energies are from the valence-band top, and states are counted down to −12 eV, or −17 for Ba 5p and In 5s. A shell may have gaps between its marks, so its centre is a mean and needn't be a level. Weight in a distant band can pull a mark far out, and the centre too.", "The shares of the highest filled and the lowest empty state are means over any states that are degenerate with them. Those within 0.3 eV can differ, since a flatter band nearby can outweigh that state.", "The rest of the states lies in shells that aren't named, such as most elements' outer s, or in no orbital, as between the atoms. Most metals' empty p shells aren't projected on, so their neighbours' counts and shares take in part of that weight.", "The empty d shell of Ba is projected on for the shares, and not for the counts.", "The d shell of Ba is wide enough to take in part of the neighbours' states, so its weight in the filled states can be too high.", "These states are calculated without spin–orbit coupling, which would split Ba 5p, In 5p and Ir 5d.", "The remaining notes are on the crystal's structure and ground state.", "The magnetic orders were compared without spin–orbit coupling, which is strong on Ir, and can change which is lowest.", "r²SCAN can choose the wrong magnetic order, or give one to a crystal that really has none."], "caution": "The crystal's structure or ground state is in some doubt; see the notes after the results.", "structure": {"cell": {"a": 5.904, "b": 13.144, "c": 5.906}, "sites": [["Ba", "4i", 0, 0.3572, 0], ["Ba", "4j", 0, 0.1421, 0.5], ["In", "2a", 0, 0, 0], ["Ir", "2c", 0.5, 0, 0.5], ["O", "4i", 0, 0.1606, 0], ["O", "4j", 0, 0.3515, 0.5], ["O", "8o", 0.2582, 0, 0.2645]], "relaxed_in": "r²SCAN", "starting_structure": "a guess, made by putting other elements into another crystal's structure, and relaxing or resizing it with learned potentials"}, "values": {"filled_shells": {"Ba 5p": {"electrons_per_atom": 5.9, "centre_eV": -12.02, "lower_mark_eV": -12.4, "upper_mark_eV": -11.1}, "In 5s": {"electrons_per_atom": 0.5, "centre_eV": -6.15, "lower_mark_eV": -7.6, "upper_mark_eV": -2.5}, "In 5p": {"electrons_per_atom": 0.7, "centre_eV": -4.33, "lower_mark_eV": -7.1, "upper_mark_eV": -2.2}, "Ir 5d": {"electrons_per_atom": 6.3, "centre_eV": -4.51, "lower_mark_eV": -6.6, "upper_mark_eV": -0.4}, "O 2p": {"electrons_per_atom": 5.1, "centre_eV": -2.96, "lower_mark_eV": -5.9, "upper_mark_eV": -1.5}}, "shares_within_0.3_eV_of_the_valence_band_top_percent": {"Ir 5d": 50, "O 2p": 42, "Ba 5d": 4, "the rest": 2}, "shares_within_0.3_eV_of_the_conduction_band_bottom_percent": {"Ir 5d": 53, "O 2p": 37, "Ba 5d": 6, "the rest": 3}, "shares_of_the_highest_filled_state_percent": {"Ir 5d": 51, "O 2p": 44, "Ba 5d": 4, "the rest": 1}, "shares_of_the_lowest_empty_state_percent": {"Ir 5d": 52, "O 2p": 35, "Ba 5d": 8, "the rest": 4}}, "ground_state": {"method": "r²SCAN", "program": "our DFT code", "energy_above_hull_meV_per_atom": 0, "magnetic_order": "antiferromagnetic"}, "notes_on_the_results": {"notes": ["The highest energy at which Ba 5p holds most of the states is −11.51 eV, and the next band begins 3.90 eV above that.", "The remaining notes are on the crystal's structure and ground state.", "Without a U, the gap in r²SCAN of a compound with moments on an open d shell can be several times too narrow.", "By the formula's charges, its Ir has four 5d electrons, and in an octahedron spin–orbit coupling usually leaves such an ion with no moment (J = 0). So the real crystal may well have no moments on Ir, and no order of them. In our tests K₂OsBr₆ and Ba₂YIrO₆ kept their moments even with the coupling, though both are really non-magnetic (Warzanowski et al., doi:10.1103/PhysRevB.108.125120, 2023; and Hammerath et al., arXiv:1707.06027, 2017)."]}, "run_times": {"this_property": ["Our DFT code, r²SCAN single point with density of states, 2 runs (28 atoms, 80 k-points, 441-point k-mesh for the density of states, spin-polarised): 70 s to 1.7 min each on 16 vCPUs (AMD EPYC).", "Of these, the runs added for the analysis of the shells (methods run: r²SCAN) used 27 vCPU-minutes.", "Of these, the runs added for the analysis of the band edges (methods run: r²SCAN) used 19 vCPU-minutes.", "A calculation may also rest on runs that weren't added for it."]}}